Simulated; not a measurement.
{"series": "SiH3Cl* → SiH2Cl* + H* on PtSi(011)", "what_changes": "the layer that covers the face", "about": "These values are gathered from the members' own records, and the series may have further members that aren't given here. A pair of members is compared in the methods that have both. The methods disagree on it if two put it in opposite orders, each by more than any stated margin, and it's otherwise too close to tell if one is within that margin. Signs are counted likewise. A percentage is null where the mean size is within the margin. Agreement between methods doesn't show that they're right.", "quantities": [{"quantity": "the top above the free molecule, in eV", "methods_and_checks": ["Plane-wave PAW DFT. rev-vdW-DF2 made the structures and vibrations, from starts that learned potentials proposed, and r²SCAN+rVV10, optB88-vdW and RPBE are single points on those structures. optB88-vdW is close kin to rev-vdW-DF2, so their agreement shows little. RPBE has no dispersion, so it binds large fragments too weakly, to the slab and to each other. A star marks what is adsorbed. Energies are electronic, with no zero-point energy unless they say so. PET-MAD ran with D3 dispersion. A covered cell keeps its whole layer, and no barrier to getting through that is counted. Against 15 barriers of small molecules on Ru, Rh, Ir and NiAl, derived from measurements (three are those of functionals that match molecular beams, one of them RPBE), the mean absolute error was 0.41 eV (46% of the mean size) in rev-vdW-DF2, 0.50 (55%) in r²SCAN+rVV10, 0.35 (39%) in optB88-vdW and 0.16 (18%) in RPBE. On average rev-vdW-DF2 put the 7 from the gas 0.56 eV (77%) too low, the 5 splittings on the surface 0.29 eV (31%) too low and the 3 recombinations 0.28 eV (22%) too high. In rev-vdW-DF2, 29 differences between them of over 0.2 eV (0.87 on average) were 58% off, and 86% had the right sign. So rev-vdW-DF2 missed our pass mark (0.2 eV and 25%, with differences under 50% off and 85% right in sign). RPBE met it. Trends between faces are barely tested. No measured case had a halogen, a precursor or a large ligand, or was on Mo or a silicide. That check is of clean faces. Among spectators only two values were checked, water's binding among O on Ru and CO's barrier to burning among O on Rh (with 0.44 of a layer, against the measured 0.5), and the mean absolute error was 0.18 eV (20% of the mean size) in rev-vdW-DF2, 0.33 (37%) in r²SCAN+rVV10, 0.18 (21%) in optB88-vdW and 0.27 (30%) in RPBE. These are too few for a pass."], "members": [{"member": "none", "rev-vdW-DF2": 0.01, "r²SCAN+rVV10": -0.06, "optB88-vdW": 0.0, "RPBE": 0.56}, {"member": "CH2CHCH2*, 6 in the cell, or 3.8 a nm²", "rev-vdW-DF2": 0.46, "r²SCAN+rVV10": 0.59, "optB88-vdW": 0.22, "RPBE": 1.02}, {"member": "CH3*, 6 in the cell, or 3.8 a nm²", "note": "Its own record lists doubts.", "rev-vdW-DF2": -0.13, "r²SCAN+rVV10": -0.2, "optB88-vdW": -0.15, "RPBE": 0.39}, {"member": "PF3*, 7 in the cell, or 4.4 a nm²", "note": "Its own record lists doubts.", "rev-vdW-DF2": -0.18, "r²SCAN+rVV10": -0.32, "optB88-vdW": -0.24, "RPBE": 0.55}, {"member": "F*, 8 in the cell, or 5.1 a nm²", "note": "Its own record lists doubts.", "rev-vdW-DF2": 0.1, "r²SCAN+rVV10": 0.03, "optB88-vdW": 0.1, "RPBE": 0.93}, {"member": "Cl*, 10 in the cell, or 6.3 a nm²", "note": "Its own record lists doubts.", "rev-vdW-DF2": 0.45, "r²SCAN+rVV10": 0.42, "optB88-vdW": 0.43, "RPBE": 1.6}, {"member": "Si*, 25 in the cell, or 15.8 a nm²", "note": "Its own record lists doubts.", "rev-vdW-DF2": 0.2, "r²SCAN+rVV10": 0.2, "optB88-vdW": 0.16, "RPBE": 0.77}], "agreement": {"margin": 0.05, "all methods but RPBE": {"on_each_member's_sign": {"agree": 5, "disagree": 0, "too_close_to_tell": 2}, "on_each_pair's_order": {"agree": 19, "disagree": 1, "too_close_to_tell": 1}}, "all methods": {"on_each_member's_sign": {"agree": 3, "disagree": 3, "too_close_to_tell": 1}, "on_each_pair's_order": {"agree": 17, "disagree": 3, "too_close_to_tell": 1}}, "r²SCAN+rVV10 against rev-vdW-DF2": {"on_each_member's_sign": {"agree": 5, "disagree": 0, "too_close_to_tell": 2}, "on_each_pair's_order": {"agree": 19, "disagree": 0, "too_close_to_tell": 2}, "mean_difference": -0.0357, "mean_absolute_difference_as_percent_of_the_mean_size": 33.3, "mean_absolute_difference_in_changes_between_members_as_percent_of_their_mean_size": 30.3}, "optB88-vdW against rev-vdW-DF2": {"on_each_member's_sign": {"agree": 6, "disagree": 0, "too_close_to_tell": 1}, "on_each_pair's_order": {"agree": 19, "disagree": 0, "too_close_to_tell": 2}, "mean_difference": -0.0557, "mean_absolute_difference_as_percent_of_the_mean_size": 25.5, "mean_absolute_difference_in_changes_between_members_as_percent_of_their_mean_size": 25.7}, "RPBE against rev-vdW-DF2": {"on_each_member's_sign": {"agree": 4, "disagree": 2, "too_close_to_tell": 1}, "on_each_pair's_order": {"agree": 17, "disagree": 1, "too_close_to_tell": 3}, "mean_difference": 0.701, "mean_absolute_difference_as_percent_of_the_mean_size": 320.9, "mean_absolute_difference_in_changes_between_members_as_percent_of_their_mean_size": 80.1}}}]}